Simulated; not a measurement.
{"formula": "Mg4Rh7P6", "space_group": "Im-3m", "property": "surface energy and work function", "of": {"face": "(1 0 0)", "terminations": ["Mg4Rh2, with P at 0.55 Å beneath it as cut", "P, with Rh5P4 at 1.41 Å beneath it as cut"]}, "method": {"name": "r²SCAN on a slab", "program": "dft", "known_error": "In our r²SCAN tests, work functions were 0.2 eV too low on average and up to 0.7 (37 faces of 16 crystals), and five elements' mean surface energies within 21% of measurement; compounds' are untested."}, "notes": ["The surface stress is rough: in our test on one face of a metal, it went from 0.8 to 1.9 N/m with the mesh and the thickness.", "The cut breaks 19.5 Mg–P (2.83 Å), 13.0 Mg–Rh (2.78 Å), 9.7 Rh–P (2.42 to 2.51 Å) and 6.5 Rh–Rh (2.78 Å) bonds per nm², for the two new faces together.", "The slab's two sides differ, so its energy and stress are their means, and any pair of numbers is in the order of the terminations.", "The slab is bare and stoichiometric. A learned potential (PET-OMat) chose its cut and starting positions, from which r²SCAN relaxed it, with its middle held. A reconstruction may have been missed, and no other thickness was tried."], "values": {"mean_surface_energy_J_per_m2": 1.57, "work_function_eV": [4.16, 5.08], "mean_tensile_surface_stress_averaged_over_directions_N_per_m": 2.2, "outer_atoms_move_out_from_slab_middle_A": [{"Mg": 0.09, "Rh": -0.07}, {"P": -0.12}]}, "structure": {"cell": {"a": 7.849}, "sites": [["Mg", "8c", 0.25, 0.25, 0.25], ["Rh", "2a", 0, 0, 0], ["Rh", "12d", 0.25, 0, 0.5], ["P", "12e", 0.3198, 0, 0]], "relaxed_in": "r²SCAN", "starting_structure": "a measured one from the Crystallography Open Database", "slab": {"atoms": 51, "thickness_A": 11.8, "surface_cell": {"a": 7.85, "b": 7.85, "gamma": 90.0}}}, "ground_state": {"method": "r²SCAN", "program": "dft", "energy_above_hull_meV_per_atom": 0, "magnetic_order": "none"}, "notes_on_the_results": {"notes": ["Another cut of this face gives 1.64 J/m², as the mean of its two sides."]}, "run_times": {"this_property": ["The learned potential PET-OMat, first guess at the structure, which DFT may not use (17 atoms): 7 s on 4 vCPUs (AMD EPYC).", "The learned potential PET-OMat, screening and relaxations of candidate slabs, 3 runs (at most 112 atoms): from 57 s (1 face) to 3.2 min (8 faces) on 16 vCPUs (AMD EPYC), summing to 5.7 min.", "r²SCAN relaxation in a fixed cell, 5 runs (cell with vacuum): from 38 s (34 atoms, 36 k-points, 5 steps) to 1.7 min (68 atoms, 20 k-points, 7 steps) on 16 vCPUs (AMD EPYC), summing to 4.6 min.", "r²SCAN single point, 8 runs: from 28 s (17 atoms, 833 k-points) to 82 s (68 atoms, 35 k-points, cell with vacuum) on 16 vCPUs (AMD EPYC), summing to 6.9 min.", "r²SCAN single point (17 atoms, 768 k-points): 56 s on 4 vCPUs (AMD EPYC).", "Together these used 4.6 vCPU-hours.", "These runs were for 5 cuts of its faces together."]}}